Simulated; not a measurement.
{"formula": "RbAg2Br4", "space_group": "P4_2/mmc", "property": "Bader charges", "method": {"name": "r²SCAN+rVV10, with Bader's analysis of the density", "program": "our DFT code", "known_error": "In our tests on over 100 crystals, our DFT code's and VASP's mean charges of an element differed by 0.01 e in the median, and by about 0.3 e at most, in perchlorates, where our DFT code's match a calculation with all the electrons."}, "notes": ["A Bader charge is not an oxidation state: in a salt it's usually smaller, and in an alloy it also counts how the atoms share the space.", "Our own script averages the atoms' charges, and gives any maximum of the density on a bond between two like atoms of a non-metal or metalloid to those atoms.", "Electrons between the atoms, as in an electride, count as an atom's unless the density has a maximum there."], "caution": "The crystal's structure or ground state is in some doubt; see the notes after the results.", "values": {"mean_charges_e": {"Rb": 0.84, "Ag": 0.57, "Br": -0.5}, "mean_basin_volumes_Å3": {"Rb": 27.5, "Ag": 24.9, "Br": 38.7}}, "structure": {"cell": {"a": 7.546, "c": 8.674}, "sites": [["Rb", "2e", 0, 0, 0.25], ["Ag", "2b", 0.5, 0.5, 0], ["Ag", "2c", 0, 0.5, 0], ["Br", "8q", 0.2481, 0.255, 0]], "relaxed_in": "r²SCAN+rVV10", "starting_structure": "a calculated one from the Alexandria database"}, "ground_state": {"method": "r²SCAN+rVV10", "program": "our DFT code", "energy_above_hull_meV_per_atom": 130, "magnetic_order": "none"}, "notes_on_the_results": {"notes": ["The basins leave out 6% of the cell, where the density is under 0.001 electrons per bohr³.", "The remaining notes are on the crystal's structure and ground state.", "Another structure of this formula, one from Alexandria in space group C2/c, lies 42 meV per atom below the crystal.", "By the formula's charges, there are holes on its Ag or its anions, which r²SCAN+rVV10 may spread too far. So the real crystal may have moments or a gap, as most other salts with such holes do in our calculations."]}, "run_times": {"this_property": ["Our DFT code, r²SCAN+rVV10 single point with Bader charges (14 atoms, 192 k-points, spin-polarised): 33 s on 16 vCPUs (AMD EPYC)."]}}